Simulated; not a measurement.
{"material": "amorphous La₂Si₂O₇ on 3C-SiC", "family": "amorphous insulators on silicon, germanium and other cubic channels", "design": {"channel": "3C-SiC", "host": "La", "guest": "Si", "share": 0.5, "nitrogen": 0}, "what": "one periodic stack of amorphous La₂Si₂O₇ and 3C-SiC(001), with two interfaces", "formula": "La14C60O69Si84", "method": "A stack is periodic, with two abrupt interfaces on 3C-SiC(001), and has no native oxide, interlayer, hydrogen or fixed charge. Both of the channel's faces end in Si. The insulator has just enough extra anions to take the electrons of the faces' cut bonds. The insulator was melted and quenched between the faces by the learned potential PET-MAD, with every mass set to 25 u, under restraints that keep the channel whole, its back bonds free of anions, the anions apart and the film unpolarised. Then r²SCAN relaxed it for up to about eight steps at one k-point, with the channel's inner planes held, and lined up the two sides by the potentials at their atoms. The insulator's edges are medians over 6 cells of the glass alone, which PET-MAD quenched and r²SCAN relaxed. They are from PBE0 with 1/ε∞ of exact exchange, in one snapshot of PET-MAD's zero-point and 300 K vibrations. The channel's edges are HSE06's at r²SCAN's lattice, with the valence edge raised as spin–orbit coupling raises r²SCAN's. The code is our DFT code, but for the channel's lattice and spin–orbit shift and the glass's ε∞, which are VASP's.", "check_against_measurements": {"summary": "This method failed its check, against internal photoemission from one group on 12 channels and photoemission from seven groups on silicon. Between channels, a change in the insulator's conduction edge over the channel's valence edge was 0.68 eV off (root mean square), where 0.5 was allowed and predicting no change gives 0.70. A change of insulator was 0.69 eV off for electrons, against 0.64, and 0.87 for holes, against 0.92. Without silica, both were about twice as far off as predicting no change. Against internal photoemission, the conduction edges of insulators other than silica lay 0.5 eV too low on silicon, on average, and 0.5 eV too high on germanium. Barriers for holes were 0.7 eV too high on average, and Al₂O₃'s and HfO₂'s on silicon 0.9 to 2.3 eV too high. Nine of the alloy channels weren't compared, SiGe among them. The channel's gap, which the barrier for electrons subtracts, is unchecked, as are the density, the permittivity and the bonds.", "properties": {}}, "caveats": ["The potential feels no long-range field, and it sets where the ions near the interface end up, and so the interface's dipole. Melting eight pairs again in r²SCAN moved their mean barriers by up to 0.7 eV, and the standard errors leave that out.", "A stack has a gap if r²SCAN gives it over 0.3 eV at its one k-point. The others are averaged in, and the mean is unsound if they are the majority.", "By our own rule, a cell is partly crystallised if its cations' strongest Bragg peak is over half a perfect crystal's. Glassy ones have 0.15 to 0.4 of it, and some lie between.", "The hybrid's gaps of these glasses can miss those of real films by about 2 eV either way. Silica's is 9.9 eV against a measured 8.9 (Afanas'ev and Stesmans, 2000)."], "against_photoemission": "This very pair wasn't compared. In the check's SiO₂ on 3C-SiC, the insulator's conduction edge over the channel's valence edge is within 0.1 eV of one group's measured value, and the barrier for holes is 1.09 eV above what follows from that group's gap of the insulator. This design may miss by another amount.", "this_stack": {"electron_barrier_ev": 3.62, "hole_barrier_ev": 0.916, "r2scan_gap_at_one_k_point_ev": 2.375}, "mean_of_all_stacks": {"electron_barrier_ev": 3.373, "hole_barrier_ev": 1.16, "percent_with_a_gap": 100.0}, "partly_crystallised": false, "strongest_bragg_peak_of_the_cations": 0.235, "mean_atom_of_the_channel_faces": {"bonds_to_insulator_anions": 2.0, "bonds_to_insulator_cations": 0.0, "bonds_along_the_face": 0.0, "share_with_under_four_bonds": 0.0}, "largest_force_left_ev_angstrom": 0.14, "quench_ps": 14.1, "structure_from_learned_potential": {"lattice_angstrom": [[8.708, 4.354, 0.0], [-4.354, 8.708, 0.0], [0.0, 0.0, 30.248]], "sites_fractional": [["Si", 0.0067, 0.9992, 0.4311], ["Si", 0.2995, 0.0994, 0.4317], ["Si", 0.1637, 0.3716, 0.4359], ["Si", 0.5135, 0.5177, 0.4348], ["Si", 0.4365, 0.8124, 0.4339], ["Si", 0.7205, 0.9081, 0.4267], ["Si", 0.5918, 0.1991, 0.4305], ["Si", 0.8773, 0.2937, 0.4286], ["Si", 0.795, 0.5999, 0.4269], ["Si", 0.0781, 0.6764, 0.4375], ["C", 0.2426, 0.2456, 0.3962], ["C", 0.3566, 0.9486, 0.3979], ["C", 0.4565, 0.6573, 0.397], ["C", 0.5414, 0.3561, 0.3987], ["C", 0.6518, 0.0537, 0.3944], ["C", 0.7535, 0.7529, 0.393], ["C", 0.8417, 0.4475, 0.3936], ["C", 0.9467, 0.146, 0.3953], ["C", 0.0563, 0.841, 0.3996], ["C", 0.1467, 0.5386, 0.4002], ["Si", 0.097, 0.1979, 0.3591], ["Si", 0.2042, 0.8957, 0.3617], ["Si", 0.2996, 0.5993, 0.3624], ["Si", 0.3942, 0.3023, 0.361], ["Si", 0.501, 0.0005, 0.3593], ["Si", 0.6014, 0.702, 0.3584], ["Si", 0.6927, 0.3995, 0.3591], ["Si", 0.8001, 0.1001, 0.3583], ["Si", 0.9059, 0.7995, 0.3593], ["Si", 0.9982, 0.4968, 0.3598], ["C", 0.15, 0.05, 0.3239], ["C", 0.45, 0.15, 0.3239], ["C", 0.35, 0.45, 0.3239], ["C", 0.65, 0.55, 0.3239], ["C", 0.55, 0.85, 0.3239], ["C", 0.85, 0.95, 0.3239], ["C", 0.75, 0.25, 0.3239], ["C", 0.05, 0.35, 0.3239], ["C", 0.95, 0.65, 0.3239], ["C", 0.25, 0.75, 0.3239], ["Si", 0.0, 0.0, 0.2879], ["Si", 0.3, 0.1, 0.2879], ["Si", 0.2, 0.4, 0.2879], ["Si", 0.5, 0.5, 0.2879], ["Si", 0.4, 0.8, 0.2879], ["Si", 0.7, 0.9, 0.2879], ["Si", 0.6, 0.2, 0.2879], ["Si", 0.9, 0.3, 0.2879], ["Si", 0.8, 0.6, 0.2879], ["Si", 0.1, 0.7, 0.2879], ["C", 0.25, 0.25, 0.2519], ["C", 0.35, 0.95, 0.2519], ["C", 0.45, 0.65, 0.2519], ["C", 0.55, 0.35, 0.2519], ["C", 0.65, 0.05, 0.2519], ["C", 0.75, 0.75, 0.2519], ["C", 0.85, 0.45, 0.2519], ["C", 0.95, 0.15, 0.2519], ["C", 0.05, 0.85, 0.2519], ["C", 0.15, 0.55, 0.2519], ["Si", 0.1, 0.2, 0.2159], ["Si", 0.2, 0.9, 0.2159], ["Si", 0.3, 0.6, 0.2159], ["Si", 0.4, 0.3, 0.2159], ["Si", 0.5, 1.0, 0.2159], ["Si", 0.6, 0.7, 0.2159], ["Si", 0.7, 0.4, 0.2159], ["Si", 0.8, 0.1, 0.2159], ["Si", 0.9, 0.8, 0.2159], ["Si", 1.0, 0.5, 0.2159], ["C", 0.15, 0.05, 0.1799], ["C", 0.45, 0.15, 0.1799], ["C", 0.35, 0.45, 0.1799], ["C", 0.65, 0.55, 0.1799], ["C", 0.55, 0.85, 0.1799], ["C", 0.85, 0.95, 0.1799], ["C", 0.75, 0.25, 0.1799], ["C", 0.05, 0.35, 0.1799], ["C", 0.95, 0.65, 0.1799], ["C", 0.25, 0.75, 0.1799], ["Si", 0.0, 0.0, 0.1439], ["Si", 0.3, 0.1, 0.1439], ["Si", 0.2, 0.4, 0.1439], ["Si", 0.5, 0.5, 0.1439], ["Si", 0.4, 0.8, 0.1439], ["Si", 0.7, 0.9, 0.1439], ["Si", 0.6, 0.2, 0.1439], ["Si", 0.9, 0.3, 0.1439], ["Si", 0.8, 0.6, 0.1439], ["Si", 0.1, 0.7, 0.1439], ["C", 0.25, 0.25, 0.108], ["C", 0.35, 0.95, 0.108], ["C", 0.45, 0.65, 0.108], ["C", 0.55, 0.35, 0.108], ["C", 0.65, 0.05, 0.108], ["C", 0.75, 0.75, 0.108], ["C", 0.85, 0.45, 0.108], ["C", 0.95, 0.15, 0.108], ["C", 0.05, 0.85, 0.108], ["C", 0.15, 0.55, 0.108], ["Si", 0.0968, 0.1992, 0.0699], ["Si", 0.2035, 0.9014, 0.0703], ["Si", 0.3024, 0.5981, 0.0741], ["Si", 0.3992, 0.2964, 0.073], ["Si", 0.4952, 0.9988, 0.0706], ["Si", 0.5977, 0.7013, 0.0729], ["Si", 0.7019, 0.3995, 0.0733], ["Si", 0.8032, 0.1028, 0.0711], ["Si", 0.9002, 0.8038, 0.0736], ["Si", 0.9975, 0.5005, 0.0736], ["C", 0.1511, 0.0508, 0.0299], ["C", 0.4453, 0.1498, 0.0337], ["C", 0.3503, 0.4477, 0.0387], ["C", 0.6511, 0.55, 0.0387], ["C", 0.5439, 0.8474, 0.0334], ["C", 0.8524, 0.9508, 0.0349], ["C", 0.7527, 0.255, 0.0344], ["C", 0.0418, 0.3545, 0.0351], ["C", 0.9491, 0.6537, 0.0395], ["C", 0.2566, 0.7433, 0.037], ["Si", 0.005, 0.9721, 0.9961], ["Si", 0.2935, 0.131, 0.992], ["Si", 0.195, 0.4126, 0.0046], ["Si", 0.5069, 0.4806, 0.0056], ["Si", 0.4023, 0.7664, 0.9964], ["Si", 0.6977, 0.9039, 0.0021], ["Si", 0.6012, 0.1977, 0.0023], ["Si", 0.888, 0.334, 0.9956], ["Si", 0.7949, 0.6207, 0.0053], ["Si", 0.1044, 0.6874, 0.0062], ["La", 0.179, 0.9097, 0.9028], ["Si", 0.2242, 0.8405, 0.5788], ["O", 0.2643, 0.991, 0.5609], ["O", 0.5963, 0.1885, 0.8436], ["O", 0.7276, 0.5681, 0.8893], ["O", 0.338, 0.0008, 0.8494], ["O", 0.6629, 0.56, 0.4575], ["La", 0.6671, 0.3499, 0.7049], ["O", 0.7462, 0.7593, 0.9761], ["O", 0.3185, 0.7247, 0.5536], ["O", 0.9202, 0.5522, 0.7128], ["O", 0.1915, 0.4347, 0.7544], ["O", 0.6564, 0.6956, 0.6743], ["O", 0.1519, 0.0481, 0.4568], ["O", 0.1319, 0.2825, 0.5678], ["O", 0.4241, 0.7458, 0.822], ["O", 0.7291, 0.1564, 0.7604], ["O", 0.3136, 0.3407, 0.6775], ["Si", 0.4677, 0.9055, 0.836], ["La", 0.3731, 0.2461, 0.8748], ["O", 0.7136, 0.4916, 0.7637], ["La", 0.3273, 0.5595, 0.6211], ["La", 0.9645, 0.8502, 0.8034], ["O", 0.5722, 0.8845, 0.877], ["O", 0.0034, 0.1908, 0.7797], ["La", 0.6456, 0.8391, 0.5462], ["O", 0.0618, 0.8188, 0.9771], ["Si", 0.8966, 0.1384, 0.7426], ["O", 0.5903, 0.8622, 0.458], ["O", 0.0832, 0.7136, 0.8696], ["O", 0.2477, 0.1005, 0.7006], ["O", 0.4709, 0.8649, 0.7109], ["O", 0.9226, 0.648, 0.4571], ["Si", 0.3136, 0.4499, 0.7209], ["Si", 0.9614, 0.8645, 0.616], ["O", 0.5488, 0.9726, 0.7925], ["O", 0.5999, 0.6566, 0.5874], ["O", 0.0084, 0.3446, 0.457], ["La", 0.5217, 0.6526, 0.8944], ["La", 0.2185, 0.8611, 0.7035], ["O", 0.0584, 0.8172, 0.5737], ["O", 0.2684, 0.8, 0.6287], ["Si", 0.3721, 0.1762, 0.6763], ["O", 0.3812, 0.4758, 0.8687], ["La", 0.0811, 0.2293, 0.6408], ["O", 0.7762, 0.7458, 0.7585], ["O", 0.8014, 0.8806, 0.6026], ["O", 0.8987, 0.2725, 0.9473], ["Si", 0.658, 0.5909, 0.6329], ["Si", 0.3884, 0.0955, 0.5744], ["La", 0.5302, 0.6731, 0.7513], ["O", 0.7921, 0.0087, 0.8278], ["Si", 0.3081, 0.632, 0.5063], ["O", 0.2427, 0.327, 0.4807], ["La", 0.8043, 0.1068, 0.8981], ["O", 0.916, 0.978, 0.733], ["O", 0.2412, 0.2862, 0.9739], ["O", 0.9766, 0.0244, 0.9471], ["O", 0.6549, 0.0529, 0.9749], ["O", 0.9465, 0.5867, 0.8025], ["Si", 0.845, 0.5908, 0.7602], ["O", 0.4136, 0.5278, 0.4772], ["O", 0.5304, 0.1541, 0.6877], ["O", 0.1617, 0.7786, 0.7708], ["O", 0.858, 0.9522, 0.4572], ["O", 0.4627, 0.4303, 0.7439], ["La", 0.2094, 0.573, 0.8158], ["O", 0.531, 0.0133, 0.5736], ["O", 0.5528, 0.3424, 0.9753], ["O", 0.3565, 0.8165, 0.9491], ["O", 0.3281, 0.0787, 0.9433], ["O", 0.8939, 0.2845, 0.8542], ["O", 0.3228, 0.6051, 0.6992], ["O", 0.1549, 0.6481, 0.4843], ["O", 0.0438, 0.0618, 0.8565], ["O", 0.386, 0.2333, 0.5445], ["Si", 0.663, 0.0887, 0.8066], ["Si", 0.953, 0.5766, 0.6607], ["O", 0.0268, 0.999, 0.6381], ["O", 0.5533, 0.4654, 0.644], ["O", 0.4496, 0.1433, 0.456], ["Si", 0.2503, 0.3296, 0.5345], ["La", 0.6753, 0.9287, 0.6899], ["La", 0.928, 0.5032, 0.8869], ["O", 0.8152, 0.524, 0.6331], ["O", 0.3446, 0.147, 0.6238], ["O", 0.3658, 0.7796, 0.4799], ["O", 0.4658, 0.614, 0.9766], ["Si", 0.0301, 0.213, 0.8326], ["O", 0.1583, 0.3127, 0.8442], ["O", 0.0829, 0.4899, 0.644], ["O", 0.8908, 0.2298, 0.6978], ["O", 0.2814, 0.493, 0.5437], ["O", 0.7368, 0.246, 0.4565], ["O", 0.1474, 0.5512, 0.9766], ["O", 0.8463, 0.4925, 0.976], ["O", 0.9753, 0.7423, 0.6543]]}, "structure_after_r2scan": {"lattice_angstrom": [[8.708, 4.354, 0.0], [-4.354, 8.708, 0.0], [0.0, 0.0, 30.248]], "sites_fractional": [["Si", 0.0048, 0.9983, 0.4308], ["Si", 0.2988, 0.0988, 0.4314], ["Si", 0.1664, 0.3734, 0.437], ["Si", 0.5134, 0.5196, 0.434], ["Si", 0.4303, 0.8131, 0.4315], ["Si", 0.714, 0.9053, 0.4271], ["Si", 0.5917, 0.1998, 0.4301], ["Si", 0.8786, 0.2937, 0.4285], ["Si", 0.7953, 0.5993, 0.4264], ["Si", 0.0803, 0.6759, 0.4389], ["C", 0.2429, 0.247, 0.3966], ["C", 0.3557, 0.9512, 0.3963], ["C", 0.4571, 0.6573, 0.3955], ["C", 0.5414, 0.3565, 0.3984], ["C", 0.6508, 0.0529, 0.3943], ["C", 0.7522, 0.7527, 0.3928], ["C", 0.8434, 0.4472, 0.3933], ["C", 0.946, 0.1453, 0.3952], ["C", 0.0553, 0.8407, 0.3998], ["C", 0.1483, 0.5395, 0.4005], ["Si", 0.0973, 0.1982, 0.3597], ["Si", 0.203, 0.8962, 0.3617], ["Si", 0.2997, 0.5995, 0.3625], ["Si", 0.394, 0.3023, 0.3613], ["Si", 0.5006, 0.0011, 0.3591], ["Si", 0.6014, 0.7018, 0.3582], ["Si", 0.6934, 0.4, 0.3593], ["Si", 0.7995, 0.0996, 0.3587], ["Si", 0.9055, 0.7992, 0.3598], ["Si", 0.9998, 0.4972, 0.3603], ["C", 0.15, 0.05, 0.3239], ["C", 0.45, 0.15, 0.3239], ["C", 0.35, 0.45, 0.3239], ["C", 0.65, 0.55, 0.3239], ["C", 0.55, 0.85, 0.3239], ["C", 0.85, 0.95, 0.3239], ["C", 0.75, 0.25, 0.3239], ["C", 0.05, 0.35, 0.3239], ["C", 0.95, 0.65, 0.3239], ["C", 0.25, 0.75, 0.3239], ["Si", 0.0, 0.0, 0.2879], ["Si", 0.3, 0.1, 0.2879], ["Si", 0.2, 0.4, 0.2879], ["Si", 0.5, 0.5, 0.2879], ["Si", 0.4, 0.8, 0.2879], ["Si", 0.7, 0.9, 0.2879], ["Si", 0.6, 0.2, 0.2879], ["Si", 0.9, 0.3, 0.2879], ["Si", 0.8, 0.6, 0.2879], ["Si", 0.1, 0.7, 0.2879], ["C", 0.25, 0.25, 0.2519], ["C", 0.35, 0.95, 0.2519], ["C", 0.45, 0.65, 0.2519], ["C", 0.55, 0.35, 0.2519], ["C", 0.65, 0.05, 0.2519], ["C", 0.75, 0.75, 0.2519], ["C", 0.85, 0.45, 0.2519], ["C", 0.95, 0.15, 0.2519], ["C", 0.05, 0.85, 0.2519], ["C", 0.15, 0.55, 0.2519], ["Si", 0.1, 0.2, 0.2159], ["Si", 0.2, 0.9, 0.2159], ["Si", 0.3, 0.6, 0.2159], ["Si", 0.4, 0.3, 0.2159], ["Si", 0.5, 1.0, 0.2159], ["Si", 0.6, 0.7, 0.2159], ["Si", 0.7, 0.4, 0.2159], ["Si", 0.8, 0.1, 0.2159], ["Si", 0.9, 0.8, 0.2159], ["Si", 1.0, 0.5, 0.2159], ["C", 0.15, 0.05, 0.1799], ["C", 0.45, 0.15, 0.1799], ["C", 0.35, 0.45, 0.1799], ["C", 0.65, 0.55, 0.1799], ["C", 0.55, 0.85, 0.1799], ["C", 0.85, 0.95, 0.1799], ["C", 0.75, 0.25, 0.1799], ["C", 0.05, 0.35, 0.1799], ["C", 0.95, 0.65, 0.1799], ["C", 0.25, 0.75, 0.1799], ["Si", 0.0, 0.0, 0.1439], ["Si", 0.3, 0.1, 0.1439], ["Si", 0.2, 0.4, 0.1439], ["Si", 0.5, 0.5, 0.1439], ["Si", 0.4, 0.8, 0.1439], ["Si", 0.7, 0.9, 0.1439], ["Si", 0.6, 0.2, 0.1439], ["Si", 0.9, 0.3, 0.1439], ["Si", 0.8, 0.6, 0.1439], ["Si", 0.1, 0.7, 0.1439], ["C", 0.25, 0.25, 0.108], ["C", 0.35, 0.95, 0.108], ["C", 0.45, 0.65, 0.108], ["C", 0.55, 0.35, 0.108], ["C", 0.65, 0.05, 0.108], ["C", 0.75, 0.75, 0.108], ["C", 0.85, 0.45, 0.108], ["C", 0.95, 0.15, 0.108], ["C", 0.05, 0.85, 0.108], ["C", 0.15, 0.55, 0.108], ["Si", 0.0973, 0.1994, 0.0694], ["Si", 0.2038, 0.9012, 0.0697], ["Si", 0.3028, 0.5984, 0.0736], ["Si", 0.3994, 0.2971, 0.0728], ["Si", 0.4958, 0.9992, 0.0705], ["Si", 0.598, 0.701, 0.0725], ["Si", 0.7015, 0.3999, 0.0732], ["Si", 0.8035, 0.1028, 0.0707], ["Si", 0.9008, 0.8039, 0.0728], ["Si", 0.9972, 0.5009, 0.0733], ["C", 0.1529, 0.0507, 0.0297], ["C", 0.4469, 0.1511, 0.0344], ["C", 0.3503, 0.4481, 0.0385], ["C", 0.651, 0.5497, 0.0385], ["C", 0.5454, 0.8477, 0.0339], ["C", 0.8544, 0.9513, 0.0341], ["C", 0.7516, 0.2558, 0.0353], ["C", 0.0417, 0.3556, 0.0355], ["C", 0.9493, 0.6534, 0.0389], ["C", 0.2578, 0.7432, 0.0364], ["Si", 0.0085, 0.973, 0.9945], ["Si", 0.2983, 0.1328, 0.9925], ["Si", 0.1944, 0.4122, 0.0045], ["Si", 0.5065, 0.4813, 0.0051], ["Si", 0.4061, 0.7674, 0.9962], ["Si", 0.6983, 0.9045, 0.0019], ["Si", 0.602, 0.1977, 0.0022], ["Si", 0.8868, 0.3334, 0.9964], ["Si", 0.7953, 0.6183, 0.0046], ["Si", 0.1052, 0.6873, 0.0055], ["La", 0.2005, 0.9262, 0.903], ["Si", 0.2772, 0.8677, 0.5745], ["O", 0.3288, 0.0108, 0.5535], ["O", 0.6265, 0.2113, 0.8433], ["O", 0.7647, 0.6217, 0.8814], ["O", 0.3649, 0.0228, 0.8498], ["O", 0.6637, 0.5563, 0.4559], ["La", 0.7078, 0.3837, 0.7005], ["O", 0.7445, 0.7581, 0.976], ["O", 0.3476, 0.7397, 0.5474], ["O", 0.9661, 0.5739, 0.7088], ["O", 0.2378, 0.4591, 0.7485], ["O", 0.7099, 0.7174, 0.6742], ["O", 0.1498, 0.0487, 0.4558], ["O", 0.1588, 0.284, 0.5702], ["O", 0.4618, 0.771, 0.8231], ["O", 0.7562, 0.1908, 0.7599], ["O", 0.3757, 0.369, 0.6734], ["Si", 0.4984, 0.9326, 0.837], ["La", 0.4017, 0.2686, 0.8743], ["O", 0.7632, 0.5115, 0.7609], ["La", 0.3834, 0.5874, 0.6169], ["La", 0.0071, 0.8785, 0.7994], ["O", 0.6033, 0.9176, 0.8784], ["O", 0.0319, 0.2116, 0.78], ["La", 0.7182, 0.8891, 0.5468], ["O", 0.0647, 0.8183, 0.9762], ["Si", 0.9217, 0.1676, 0.7428], ["O", 0.5812, 0.8592, 0.4577], ["O", 0.1191, 0.7336, 0.8656], ["O", 0.3056, 0.1314, 0.7003], ["O", 0.523, 0.8885, 0.7101], ["O", 0.9218, 0.6495, 0.4562], ["Si", 0.3632, 0.4807, 0.7165], ["Si", 0.0225, 0.8983, 0.6184], ["O", 0.575, 0.9995, 0.7926], ["O", 0.6586, 0.7096, 0.5862], ["O", 0.0104, 0.3423, 0.4566], ["La", 0.5528, 0.6782, 0.8953], ["La", 0.2782, 0.8878, 0.7003], ["O", 0.1088, 0.8592, 0.5731], ["O", 0.3332, 0.8304, 0.6231], ["Si", 0.4259, 0.2017, 0.6728], ["O", 0.4199, 0.4971, 0.8672], ["La", 0.1286, 0.2591, 0.646], ["O", 0.8278, 0.7645, 0.7576], ["O", 0.8612, 0.9222, 0.6072], ["O", 0.8961, 0.2597, 0.9508], ["Si", 0.7146, 0.6273, 0.6295], ["Si", 0.4376, 0.126, 0.5712], ["La", 0.5854, 0.7047, 0.7527], ["O", 0.8219, 0.0311, 0.8238], ["Si", 0.3059, 0.6384, 0.5046], ["O", 0.2457, 0.3342, 0.4822], ["La", 0.8193, 0.1109, 0.8966], ["O", 0.9347, 0.0074, 0.7313], ["O", 0.2392, 0.2849, 0.9745], ["O", 0.9884, 0.0224, 0.9448], ["O", 0.656, 0.0533, 0.9754], ["O", 0.997, 0.6004, 0.7989], ["Si", 0.895, 0.609, 0.7569], ["O", 0.4143, 0.5369, 0.4761], ["O", 0.5856, 0.179, 0.682], ["O", 0.2028, 0.8049, 0.7666], ["O", 0.854, 0.951, 0.4574], ["O", 0.5098, 0.4693, 0.7417], ["La", 0.2518, 0.5959, 0.8115], ["O", 0.5895, 0.0615, 0.5686], ["O", 0.5524, 0.3422, 0.9752], ["O", 0.3715, 0.8239, 0.9488], ["O", 0.3457, 0.0857, 0.9446], ["O", 0.9229, 0.3024, 0.856], ["O", 0.3696, 0.6337, 0.6937], ["O", 0.1454, 0.636, 0.4871], ["O", 0.0732, 0.0796, 0.8555], ["O", 0.4167, 0.267, 0.5435], ["Si", 0.6917, 0.1153, 0.8049], ["Si", 0.008, 0.6043, 0.6577], ["O", 0.0943, 0.0245, 0.6427], ["O", 0.6107, 0.498, 0.6357], ["O", 0.4494, 0.1441, 0.4552], ["Si", 0.2671, 0.3434, 0.5358], ["La", 0.726, 0.9565, 0.6856], ["La", 0.9576, 0.5326, 0.8795], ["O", 0.8731, 0.566, 0.6268], ["O", 0.3907, 0.1632, 0.6215], ["O", 0.328, 0.7814, 0.4703], ["O", 0.4672, 0.6146, 0.9758], ["Si", 0.0574, 0.2325, 0.8335], ["O", 0.1867, 0.3338, 0.8433], ["O", 0.1369, 0.5147, 0.6419], ["O", 0.9252, 0.2577, 0.6976], ["O", 0.2882, 0.5082, 0.5445], ["O", 0.7375, 0.2451, 0.4557], ["O", 0.1479, 0.5505, 0.9761], ["O", 0.8436, 0.4895, 0.9749], ["O", 0.0395, 0.7695, 0.6537]]}, "definitions": "The barrier for holes is the channel's valence edge less the insulator's, and that for electrons is the insulator's conduction edge less the channel's. By our own rule, the glass's valence edge passes over one filled level for every 20 anions, which in oxides usually puts it 0.2 to 0.7 eV under the highest, and with nitrogen can put it further. Its conduction edge passes over up to as many empty levels that are spread over fewer than ten atoms.", "run_times": ["r²SCAN and HSE06 on the channel's crystal in our DFT code (8 atoms): 9 s on 16 vCPUs (AMD EPYC).", "melt, quench and vibrations of the glass with PET-MAD, 6 runs (99 atoms): 2,179 to 2,580 s each on 4 vCPUs (AMD EPYC).", "r²SCAN relaxation of the glass in our DFT code, 6 runs (99 atoms): 121 to 336 s each on 16 vCPUs (AMD EPYC, Intel Xeon).", "levels of the glass in our DFT code, once with HSE06 and twice with dielectric-dependent PBE0, 6 runs (99 atoms): 197 to 767 s each on 16 vCPUs (AMD EPYC, Intel Xeon).", "melt and quench of the insulator on the channel with PET-MAD, 10 runs (227 atoms): 1,191 to 1,538 s each on 16 vCPUs (AMD EPYC, Intel Xeon).", "r²SCAN relaxation of the stack in our DFT code, 10 runs (227 atoms): 80 to 244 s each on 16 vCPUs (AMD EPYC, Intel Xeon)."]}